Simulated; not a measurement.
{"formula": "Lu2Sn2O7", "space_group": "Fd-3m", "property": "core-level binding energy in X-ray photoemission", "of": {"line": "Lu 4d5/2"}, "method": {"name": "HSE06 without the valence electrons' spin–orbit coupling, with a core electron taken out of one atom in a supercell of 88 atoms, and the valence electrons relaxed (ΔSCF)", "program": "dft", "known_error": "In our tests without moments, this calculation in HSE06 put 15 measured lines of elements past Ti too low by 0.4 to 2.8 eV, so only differences between one element's crystals should be set against measurements."}, "notes": ["The hole leaves the supercell charged. The DFT code adds 0.49 eV for its periodic images, with the electrons' permittivity of 4.1 that it gives in r²SCAN.", "Counted from the valence band's top, an energy tells as much of that top as of the atom's charge, and a spectrum that is counted from the Fermi level would lie higher.", "The energies are the calculation's own, with no measured line to set their scale. In the supercell, the DFT code's search for a lower state of the electrons was off. Satellites, vibrations and surfaces are left out.", "The remaining notes are on the crystal's structure and ground state.", "The gap in r²SCAN is typically 20 to 30% too narrow, by our tests."], "values": {"binding_energy_from_the_valence_band_top_eV": 188.54, "counted_from": "the valence band's top"}, "structure": {"origin_choice": 2, "cell": {"a": 10.3}, "sites": [["Lu", "16c", 0, 0, 0], ["Sn", "16d", 0.5, 0.5, 0.5], ["O", "8a", 0.125, 0.125, 0.125], ["O", "48f", 0.4098, 0.125, 0.125]], "relaxed_in": "r²SCAN", "starting_structure": "a calculated one from the Materials Project"}, "ground_state": {"method": "r²SCAN", "program": "dft", "energy_above_hull_meV_per_atom": 0, "magnetic_order": "none"}, "notes_on_the_results": {"notes": ["The same calculation in plain r²SCAN gives 189.83 eV. Part of that difference is the core's own, and alike in all of the element's crystals."]}, "run_times": {"this_property": ["HSE06 single point (22 atoms, 16 k-points): 16 s on 16 vCPUs (AMD EPYC).", "r²SCAN DFPT permittivity and Born charges with their ground state (22 atoms, 4×4×4 k-mesh, 4×4×4 k-mesh for the density and further k-points of its own for the field's response): 16 s on 16 vCPUs (AMD EPYC).", "pydefect, image-charge correction: 2 s on 4 vCPUs (AMD EPYC).", "HSE06 ΔSCF core-level binding energy from a ground state and a spin-polarised core-hole run (88 atoms, 4 k-points): 9.4 min on 32 vCPUs (AMD EPYC).", "r²SCAN single point (22 atoms, 16 k-points): 4 s on 4 vCPUs (AMD EPYC).", "r²SCAN ΔSCF core-level binding energy from a ground state and a spin-polarised core-hole run (88 atoms, 4 k-points): 57 s on 16 vCPUs (AMD EPYC).", "Together these used 5.4 vCPU-hours."]}}